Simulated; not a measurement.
{"formula": "CrMnRhZn", "space_group": "F-43m", "property": "magnetic moments under pressure", "method": {"name": "r²SCAN, from cells of slightly less and more volume with the shape and atoms relaxed, at 0 K", "program": "dft", "known_error": "In our tests of r²SCAN on three strongly magnetic metals, the net moment's fall with pressure was within 12% of the measured one in two of them, but three times too small in YFe₂, and in 29 crystals whose d ln m/d ln V was 1 or more, another meta-GGA found no magnetic order in half, and typically differed by a factor of two in the rest."}, "notes": ["r²SCAN can give V, Cr or Mn moments that are too large, or that the real metal lacks, and may then make it far too soft. In one test, on ten metals in which a third or more of the atoms were of those elements and had at least 1 μB, three bulk moduli were 24 to 43% below the measured ones, and the rest within 18%.", "The remaining notes are on the crystal's structure and ground state.", "r²SCAN puts the magnetic metals Cr, Fe and Co too low in energy beside many of their compounds, so one that has been made can seem unstable, most of all where that element is among its competing phases.", "r²SCAN can give a metal moments that are too large, or that the real one lacks, and can choose the wrong order."], "structure": {"cell": {"a": 6.053}, "sites": [["Cr", "4a", 0, 0, 0], ["Mn", "4c", 0.25, 0.25, 0.25], ["Rh", "4b", 0.5, 0.5, 0.5], ["Zn", "4d", 0.75, 0.75, 0.75]], "relaxed_in": "r²SCAN", "starting_structure": "a calculated one from the Alexandria database"}, "values": {"log_moment_slope_with_log_volume": 0.63, "hydrostatic_bulk_modulus_GPa": 138}, "ground_state": {"method": "r²SCAN", "program": "dft", "energy_above_hull_meV_per_atom": 25, "magnetic_order": "ferrimagnetic"}, "notes_on_the_results": {"notes": ["With 2% less and more volume (steps of 0.02 in ln V), and the shape and atoms relaxed, in the same magnetic order, the pressure changes by +2.89 and −2.63 GPa, which is a bulk modulus of 138 GPa.", "The integral of the spin density's size, which is 2.01 μB per atom, changes by −1.27% when squeezed and by +1.23% when stretched, so d ln m/d ln V is 0.63. The net moment changes by −0.006 and +0.006 μB per formula unit."]}, "run_times": {"this_property": ["r²SCAN relaxation in a fixed cell, 3 runs (4 atoms, 16×16×16 k-mesh, spin-polarised, 1 step): 7 to 13 s each on 16 vCPUs, summing to 30 s."]}}